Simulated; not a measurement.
{"formula": "Mg6MnSe8", "space_group": "Fm-3m", "property": "infrared spectrum", "method": {"name": "r²SCAN, from the harmonic vibrations at Γ and the Born charges, with those charges from Berry phases, and with the electronic permittivity in HSE06", "program": "dft", "known_error": "In our tests of r²SCAN on 200 measured infrared and Raman lines of 41 crystals, half of the frequencies were within 1.6% and nine in ten within 7%, soft ones worst, but no intensity was compared with a measurement; none of those tests was on a magnet."}, "notes": ["In our tests HSE06's electronic permittivity was 5% below the measured one in MnO, and 7 to 25% below PBEsol+U's in four oxides.", "By symmetry, the optical modes are A1g + Eg + 2T2g, seen in Raman spectra alone; 6T1u, seen in infrared spectra alone; and A2u + Eu + T1g + 3T2u, seen in neither.", "Only a few kinds of bond are examined in naming a mode's motion, so it may also stretch others.", "The magnetic order has less symmetry than the atoms, and the modes are averaged over its domains, so any splitting that it causes is left out.", "The lines are at their harmonic, transverse frequencies. Stability away from Γ wasn't calculated. Intensities are areas, averaged over directions and for a mole of the formula as it's written. A relative one has the largest as 100, and is null where symmetry forbids the line. Only the main shares of the kinetic energy are given.", "The remaining notes are on the crystal's structure and ground state.", "r²SCAN can choose the wrong magnetic order, or give one to a crystal that really has none."], "caution": "The crystal's structure or ground state is in some doubt; see the notes after the results.", "values": {"infrared_active_lines": 6, "strongest_line_cm-1": 210, "its_intensity_km_per_mol": 3740, "total_intensity_km_per_mol": 6019, "highest_polar_longitudinal_frequency_cm-1": 306, "lines": [{"frequency_cm-1": 85, "symmetry": "T2u", "relative_intensity": null, "raman_active": false, "kinetic_energy": "Se 66%, Mg 34%"}, {"frequency_cm-1": 91, "symmetry": "T1u", "relative_intensity": 4, "raman_active": false, "kinetic_energy": "Se 75%, Mg 16%"}, {"frequency_cm-1": 112, "symmetry": "T2g", "relative_intensity": null, "raman_active": true, "kinetic_energy": "Se 100%"}, {"frequency_cm-1": 117, "symmetry": "T1g", "relative_intensity": null, "raman_active": false, "kinetic_energy": "Se 100%"}, {"frequency_cm-1": 126, "symmetry": "Eg", "relative_intensity": null, "raman_active": true, "kinetic_energy": "Se 100%"}, {"frequency_cm-1": 129, "symmetry": "T1u", "relative_intensity": 5, "raman_active": false, "kinetic_energy": "Se 64%, Mg 32%"}, {"frequency_cm-1": 157, "symmetry": "A1g", "relative_intensity": null, "raman_active": true, "kinetic_energy": "Se 100%"}, {"frequency_cm-1": 184, "symmetry": "T2g", "relative_intensity": null, "raman_active": true, "kinetic_energy": "Se 100%"}, {"frequency_cm-1": 188, "symmetry": "T2u", "relative_intensity": null, "raman_active": false, "kinetic_energy": "Mg 93%", "motion": "stretches Mg–Se"}, {"frequency_cm-1": 193, "symmetry": "Eu", "relative_intensity": null, "raman_active": false, "kinetic_energy": "Mg 100%", "motion": "stretches Mg–Se"}, {"frequency_cm-1": 196, "symmetry": "T1u", "relative_intensity": 26, "raman_active": false, "kinetic_energy": "Mg 59%, Se 26%, Mn 15%", "motion": "stretches Mg–Se"}, {"frequency_cm-1": 210, "symmetry": "T1u", "relative_intensity": 100, "raman_active": false, "kinetic_energy": "Mg 54%, Mn 25%, Se 21%", "motion": "stretches Mg–Se"}, {"frequency_cm-1": 216, "symmetry": "T2u", "relative_intensity": null, "raman_active": false, "kinetic_energy": "Mg 73%, Se 27%", "motion": "stretches Mg–Se"}, {"frequency_cm-1": 232, "symmetry": "T1u", "relative_intensity": 21, "raman_active": false, "kinetic_energy": "Mg 61%, Se 32%", "motion": "stretches Mg–Se"}, {"frequency_cm-1": 290, "symmetry": "T1u", "relative_intensity": 6, "raman_active": false, "kinetic_energy": "Mg 62%, Mn 33%"}, {"frequency_cm-1": 337, "symmetry": "A2u", "relative_intensity": null, "raman_active": false, "kinetic_energy": "Mg 100%", "motion": "stretches Mg–Se"}]}, "structure": {"cell": {"a": 10.858}, "sites": [["Mg", "24d", 0, 0.25, 0.25], ["Mn", "4a", 0, 0, 0], ["Se", "8c", 0.25, 0.25, 0.25], ["Se", "24e", 0.2344, 0, 0]], "relaxed_in": "r²SCAN", "starting_structure": "a calculated one from the Alexandria database"}, "ground_state": {"method": "r²SCAN", "program": "dft", "energy_above_hull_meV_per_atom": 29, "magnetic_order": "antiferromagnetic"}, "notes_on_the_results": {"notes": ["The Born charges, as means over directions and each element's atoms, are 2.32 for Mg, 1.57 for Mn and −1.93 for Se. A line's dipole needn't follow from the mean Born charges, since their principal values run from 0.90 to 3.60 for Mg. A flat surface's strongest phonon polariton, at which the permittivity is −1, lies at 301 cm⁻¹, and most of its motion is that of lines of higher frequency than the one at 210 cm⁻¹.", "The remaining notes are on the crystal's structure and ground state.", "Without a U, the gap in r²SCAN of a compound with moments on an open d shell can be several times too narrow."]}, "run_times": {"this_property": ["r²SCAN finite-difference Γ-point phonons with their ground state (30 atoms, 64 k-points, spin-polarised): 7.9 min on 16 vCPUs (AMD EPYC).", "r²SCAN single point with Berry-phase polarisation, 15 runs (30 atoms, 100 k-points, spin-polarised): 28 s to 3.8 min each on 16 vCPUs, summing to 23 min.", "HSE06 single point (30 atoms, 18 k-points, spin-polarised): 1.7 min on 16 vCPUs (Intel Xeon).", "HSE06 DFPT permittivity and Born charges with their ground state (30 atoms, 18 k-points, further k-points of its own for the field's response, spin-polarised): 37 min on 32 vCPUs (AMD EPYC).", "Together these used 28 vCPU-hours."]}}